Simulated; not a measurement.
{"formula": "ZnS", "space_group": "P6_3mc", "property": "point defect", "of": {"defect": "Zn on S's site"}, "method": {"name": "HSE06 supercell at one k-point, with the atoms relaxed from where r²SCAN left them after a search in PBEsol, and corrected for its size, with r²SCAN's changes of energy in a larger supercell of 96 atoms", "program": "VASP 6.6.1, with our DFT code for the band gap and the permittivities, and pydefect 0.10.1 for the correction", "known_error": "This sort of defect wasn't checked systematically, but donors' levels deeper than 0.1 eV were 0.3 eV from measured ones on average, and anion vacancies' 0.5 eV; those tests had no larger supercell and no relaxation in the hybrid."}, "notes": ["Charges from +2 to −4 were calculated, in a supercell of 48 atoms whose images lie 9.8 Å apart. There, at one mean-value k-point, away from Γ, VASP relaxed 32 defect structures with PBEsol, and then, with r²SCAN, the best at each charge that the defect held. A relaxation stops, often at its first step in the second functional, once it is predicted to gain under 4 meV more in the first or 8 meV in the second, and that gain is counted. One that runs out of steps may have up to 50 meV left. The size correction (after Kumagai and Oba) uses a static permittivity of 8.2 to 8.8 by axis.", "Only the nearest neighbours are listed, so longer bonds may be left out.", "The remaining notes are on the crystal's structure and ground state.", "The gap in r²SCAN is typically 20 to 30% too narrow, by our tests."], "caution": "Some of these results are doubtful; see the notes after them.", "structure": {"cell": {"a": 3.806, "c": 6.245}, "sites": [["Zn", "2b", "1/3", "2/3", 0], ["S", "2b", "1/3", "2/3", 0.3743]], "relaxed_in": "r²SCAN", "starting_structure": "a measured one from the Crystallography Open Database"}, "values": {"host_band_gap_eV": 3.44, "stable_charges": [2, 1, 0, -1], "transition_levels": [{"charges": "+2/+1", "above_valence_band_eV": 1.98, "below_conduction_band_eV": 1.45}, {"charges": "+1/0", "above_valence_band_eV": 2.09, "below_conduction_band_eV": 1.34}, {"charges": "0/-1", "above_valence_band_eV": 2.83, "below_conduction_band_eV": 0.61}], "capture_of_a_carrier": {"charge_before": 1, "captures": "hole", "zero_phonon_line_eV": 1.98, "relaxation_energy_eV": 0.66, "mean_phonon_energy_meV": 22, "huang_rhys_factor": 30.3, "classical_barrier_to_nonradiative_capture_eV": 0.66, "emission_peak_if_radiative_eV": 1.32, "emission_width_at_300_K_eV": 0.45}}, "ground_state": {"method": "r²SCAN", "program": "our DFT code", "energy_above_hull_meV_per_atom": 0, "magnetic_order": "none"}, "notes_on_the_results": {"notes": ["VASP then relaxed the perfect cell and seven of the defect's structures in HSE06, on the same lattice. The perfect cell's atoms hardly moved. The valence-band top is the perfect cell's highest level, moved by r²SCAN's step from its k-point to the true top, and the gap of 3.4 eV is HSE06's by our DFT code.", "With r²SCAN, VASP also relaxed the states that are stable or nearly so in a larger supercell, of 96 atoms whose images lie 12.5 Å apart, and corrected them likewise. That changed their energies by +0.03 eV at +2, +0.09 eV at +1, +0.02 eV at 0, +0.07 eV at −1 and +0.19 eV at −2. HSE06 wasn't run in that cell, and its energies at those charges are given the same changes.", "As the Fermi level rises through the gap, the defect's charge goes from +2 to +1, then 0, then −1. (+2/+1) lies 1.98 eV above the valence-band top and 1.45 eV below the conduction-band bottom. (+1/0) lies 2.09 eV above the valence-band top and 1.34 eV below the conduction-band bottom. (0/−1) lies 2.83 eV above the valence-band top and 0.61 eV below the conduction-band bottom.", "Counting from the valence-band top, the study from r²SCAN's energies, in the same gap, has (+2/+1) at 1.79 eV; (+1/0) at 1.96 eV; (0/−1) at 2.72 eV.", "At a charge of −1, with one unpaired electron and 69% of the atoms' spin on three Zn, it has 4 Zn at 2.34 to 2.47 Å, where S had 4 Zn at 2.33 Å, and lies 0.3 Å off the site. At a charge of 0, it has 4 Zn at 2.41 to 2.47 Å, where S had 4 Zn at 2.33 Å. At a charge of +1, with one unpaired electron and 65% of the atoms' spin on three Zn, it has 4 Zn at 2.50 to 2.75 Å, where S had 4 Zn at 2.33 Å. At a charge of +2, it has 4 Zn at 2.75 to 2.86 Å, where S had 4 Zn at 2.33 Å.", "At a charge of −2 it can rearrange, but the best such structure that was found misses being stable by 0.16 eV where it comes nearest: it has 4 Zn at 2.26 to 2.38 Å, where S had 4 Zn at 2.33 Å, and lies 0.5 Å off the site, and 2 Zn atoms have moved 0.6 to 0.8 Å off their sites.", "The defect's own relaxation in HSE06 gained 0.03 eV at +2, 0.02 eV at +1, 0.03 eV at 0, 0.02 eV at −1, 0.04 eV at −2, 0.03 eV at −3 and 0.04 eV at −4.", "At a charge of +1 the defect can capture a hole from the valence-band top, which frees 1.98 eV. The atoms then move, by 4.4 amu^½ Å in mass-weighted distance, and give 0.66 eV to phonons, so the emission peaks at 1.32 eV. Of that relaxation, 0.14 eV is the correction for the cell's size, mostly for the ions' polarisation beyond it. The motion and its forces are only those within the cell. By the forces that set off that motion, the phonons' mean energy is 22 meV, and so the Huang–Rhys factor is 30. That makes the band 0.28 eV wide at half its height in the cold, and 0.45 eV at 300 K. The two states' parabolas cross 0.66 eV up, which is the classical barrier to capture without light. Any error in HSE06's gap passes into these energies. Stiff modes rule the phonons' mean energy, so the Huang–Rhys factor is a lower bound. In our one test, HSE06 put the emission of C in GaN 0.6 eV too low.", "The charge +1 is stable by only 0.05 eV, which is within this method's error, so it may not be stable at all. HSE06 often makes so wide a gap too narrow, by a few tenths of an eV or, in the widest, by over 2 eV, so levels may lie further from one edge or both than is given, and one just inside the true gap may be missed.", "Another form of this crystal is 3 meV per atom lower, so this one may be unstable to a distortion that this supercell can't hold."]}, "run_times": {"this_property": ["Our DFT code, r²SCAN single point (4 atoms, 144 k-points): 4 s on 4 vCPUs (Intel Xeon 6975P-C).", "Our DFT code, HSE06 single point (4 atoms, 144 k-points): 5 s on 16 vCPUs (AMD EPYC).", "Our DFT code, r²SCAN single point with band energies (4 atoms, 320 k-points, bands at 4 k-points): 2 s on 4 vCPUs (AMD EPYC 9R45).", "Our DFT code, r²SCAN DFPT Γ-point phonons, permittivity and Born charges with their ground state (4 atoms, 245 k-points, further k-points of its own for the field's response): 39 s on 4 vCPUs (Intel Xeon Platinum 8488C).", "pydefect, finite-size charge corrections, 44 runs: 2 to 3 s each on 4 vCPUs (AMD EPYC), summing to 1.7 min.", "Its runs, timed or not, include those on the perfect crystal, and the semilocal search for the defect's structures."]}}